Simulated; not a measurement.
{"formula": "CuVO3", "space_group": "R-3", "property": "point defect", "of": {"defect": "Mg on Cu's site"}, "method": {"name": "HSE06 supercell at one k-point, with the atoms held where r²SCAN left them after a search in PBEsol, and corrected for its size", "program": "VASP 6.6.1, with our DFT code for the band gap and the permittivities, and pydefect 0.10.1 for the correction", "known_error": "Twenty donors' levels were 0.13 eV from measured ones on average, but the eight deeper than 0.1 eV were 0.3 off and the worst 1.2."}, "notes": ["Charges from +1 to −1 were calculated, in a supercell of 80 atoms whose images lie 9.9 Å apart. There, at one mean-value k-point, away from Γ, VASP relaxed nine defect structures with PBEsol, and then, with r²SCAN, the best at each charge that the defect held. A relaxation stops, often at its first step in the second functional, once it is predicted to gain under 4 meV more in the first or 8 meV in the second, and that gain is counted. One that runs out of steps may have up to 50 meV left. The size correction (after Kumagai and Oba) uses a static permittivity of 17 to 46 by axis.", "Only the nearest neighbours are listed, so longer bonds may be left out.", "The remaining notes are on the crystal's structure and ground state.", "r²SCAN puts Cu's and Ag's filled d levels too high, so such a compound's gap is typically 0.8 to 1.5 eV too narrow, and can close."], "caution": "Some of these results are doubtful; see the notes after them.", "values": {"host_band_gap_eV": 1.45, "stable_charges": null, "transition_levels": [{"charges": "+1/0", "above_valence_band_eV": null, "below_conduction_band_eV": null}]}, "structure": {"cell": {"a": 4.929, "c": 14.059}, "sites": [["Cu", "6c", 0, 0, 0.1415], ["V", "6c", 0, 0, 0.3552], ["O", "18f", 0.0078, 0.37, 0.9237]], "relaxed_in": "r²SCAN", "starting_structure": "a calculated one from the Materials Project"}, "ground_state": {"method": "r²SCAN", "program": "our DFT code", "energy_above_hull_meV_per_atom": 0, "magnetic_order": "none"}, "notes_on_the_results": {"notes": ["VASP then ran HSE06 on two of the defect's structures and on the perfect cell, with the atoms held. Those are the states that were stable in r²SCAN or might become so, and the hybrid hasn't tested any other charge. The valence-band top is the perfect cell's highest level, moved by r²SCAN's step from its k-point to the true top, and the gap of 1.5 eV is HSE06's by our DFT code.", "A carrier that is widely spread in r²SCAN isn't shown to be localised in the hybrid. In so small a cell its exchange with itself and the size correction then make its level too deep, so that isn't settled.", "As the Fermi level rises through the gap, the defect's charge seems to go from +1 to 0. (+1/0) isn't settled, and came out 0.83 eV above the valence-band top and 0.63 eV below the conduction-band bottom. No negative state was found to be stable in the gap.", "Counting from the valence-band top, the study from r²SCAN's energies, in the same gap, has (+1/0) shallow, about 0.022 eV from the conduction-band bottom by a hydrogen-like model.", "At a charge of +1, it has 6 O at 2.05 to 2.15 Å, where Cu had 6 O at 2.02 to 2.24 Å. At a charge of 0, with one unpaired electron, it has 6 O at 2.05 to 2.15 Å, where Cu had 6 O at 2.02 to 2.24 Å.", "At a charge of 0, HSE06 leaves a force of 2.3 eV/Å, net of any in the perfect cell, on an atom, so that state might gain up to some tenths of an eV by relaxing.", "At a charge of 0 the host's own atoms have taken moments in the hybrid, which the runs without spin lack. That can make it far too stable, so these levels and energies can't be trusted. At a charge of −1 the extra electrons spread widely from each of the search's usual starting structures that settled in PBEsol, whose conduction band lies too low. So four distorted starting structures were relaxed again at a k-point where that band lies 0.07 eV higher. None gave a settled structure with those electrons localised in the gap. A DX centre isn't ruled out."]}, "run_times": {"this_property": ["Our DFT code, r²SCAN single point (10 atoms, 98 k-points): 5 s on 4 vCPUs (AMD EPYC).", "Our DFT code, HSE06 single point with band energies (10 atoms, 196 k-points, bands at 6 k-points): 85 s on 16 vCPUs (AMD EPYC).", "Our DFT code, r²SCAN single point with band energies (10 atoms, 200 k-points, bands at 4 k-points): 5 s on 4 vCPUs (AMD EPYC).", "Our DFT code, r²SCAN DFPT Γ-point phonons, permittivity and Born charges with their ground state (10 atoms, 432 k-points, further k-points of its own for the field's response): 3.4 min on 4 vCPUs (Intel Xeon Platinum 8259CL).", "pydefect, finite-size charge corrections, 8 runs: 2 to 5 s each on 4 vCPUs (AMD EPYC), summing to 24 s.", "Its runs, timed or not, include those on the perfect crystal, and the semilocal search for the defect's structures."]}}